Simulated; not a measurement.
{"formula": "C16H15N3O5", "space_group": "P-1", "property": "refractive index and optical absorption", "method": {"name": "r²SCAN+rVV10 by independent particles, moved to HSE06's gap, without excitons, local fields, phonons or spin–orbit coupling", "program": "dft", "known_error": "In our tests on three crystals of molecules or rare-gas atoms the refractive index was 6 to 9% too high, partly because their relaxed cells are denser than the measured ones."}, "notes": ["Local fields, which are strong in a molecule or a molecular ion, would lower the index most along its bonds, and can halve the birefringence, though they hardly changed a carbonate's.", "The onsets rest on HSE06's gap, which is too narrow in such crystals, and leave out excitons, which lower a real edge and so take back much of that error, or reverse it. In our two tests, that gap lay 0.3 and 0.4 eV above the measured edge of absorption.", "Coordinates of k are in the reciprocal axes of the conventional cell."], "caution": "Some of these results are doubtful; see the notes after them.", "structure": {"cell": {"a": 8.145, "b": 8.351, "c": 11.735, "alpha": 81.17, "beta": 71.32, "gamma": 76.14}, "sites": [["C", "2i", 0.0767, 0.4978, 0.3288], ["C", "2i", 0.0897, 0.1788, 0.6198], ["C", "2i", 0.1542, 0.3207, 0.3228], ["C", "2i", 0.1219, 0.4585, 0.6505], ["C", "2i", 0.1705, 0.6144, 0.3205], ["C", "2i", 0.1639, 0.4601, 0.7684], ["C", "2i", 0.1776, 0.3164, 0.8461], ["C", "2i", 0.1836, 0.6057, 0.8019], ["C", "2i", 0.1949, 0.2934, 0.598], ["C", "2i", 0.2135, 0.316, 0.9543], ["C", "2i", 0.2167, 0.6028, 0.9113], ["C", "2i", 0.2352, 0.4598, 0.988], ["C", "2i", 0.363, 0.5975, 0.3001], ["C", "2i", 0.4086, 0.105, 0.2751], ["C", "2i", 0.3755, 0.2462, 0.5419], ["C", "2i", 0.4078, 0.0311, 0.1661], ["H", "2i", 0.0452, 0.9532, 0.6116], ["H", "2i", 0.1618, 0.2018, 0.8222], ["H", "2i", 0.1724, 0.72, 0.7448], ["H", "2i", 0.1792, 0.5549, 0.5867], ["H", "2i", 0.2234, 0.2023, 1.0123], ["H", "2i", 0.2676, 0.9629, 0.5673], ["H", "2i", 0.2628, 0.4633, 0.0717], ["H", "2i", 0.2735, 0.0295, 0.1677], ["H", "2i", 0.3373, 0.0439, 0.3588], ["H", "2i", 0.3835, 0.6974, 0.3404], ["H", "2i", 0.421, 0.4787, 0.338], ["H", "2i", 0.431, 0.6074, 0.2031], ["H", "2i", 0.4731, 0.0979, 0.0828], ["H", "2i", 0.4807, 0.9031, 0.1659], ["H", "2i", 0.5423, 0.1011, 0.2769], ["O", "2i", 0.0621, 0.2167, 0.3603], ["O", "2i", 0.0886, 0.7775, 0.3325], ["O", "2i", 0.1848, 0.8875, 0.8909], ["O", "2i", 0.2719, 0.7517, 0.0408], ["O", "2i", 0.3289, 0.2813, 0.2723], ["N", "2i", 0.1389, 0.0207, 0.599], ["N", "2i", 0.226, 0.7582, 0.95], ["N", "2i", 0.4734, 0.7913, 0.5065]], "relaxed_in": "r²SCAN+rVV10", "starting_structure": "a measured one from the Crystallography Open Database"}, "values": {"refractive_index_at_long_wavelengths": 1.76, "electronic_permittivity": 3.09, "refractive_index_at_589_nm": 1.81, "refractive_index_at_589_nm_by_polarisation": {"at 46° from c": 1.71, "at 41° from a": 1.76, "at 16° from b": 1.96}, "birefringence_at_long_wavelengths": 0.205, "birefringence_at_589_nm": 0.249, "abbe_number": null, "onset_of_direct_absorption_at_1_per_μm_eV": 3.63, "onset_above_band_gap_eV": 1.02, "onset_of_direct_absorption_at_10_per_μm_eV": 4.09, "direct_absorption_at_589_nm_per_μm": 0, "efficiency_of_an_ideal_solar_cell_0.5_μm_thick_by_direct_absorption_percent": 2.8}, "ground_state": {"method": "r²SCAN+rVV10", "program": "dft", "energy_above_hull_meV_per_atom": 320, "magnetic_order": "none"}, "notes_on_the_results": {"notes": ["Every transition is moved up by 0.91 eV, which makes the least direct gap 2.68 eV, as in HSE06. The band gap in HSE06 is 2.61 eV, and without phonons nothing is absorbed between the two.", "The transition across r²SCAN+rVV10's least direct gap, at the zone-boundary point k = (0, 0.5, 0.5), is forbidden or nearly so: its Kane energy 2|p|²/m is under 0.01 eV. The first transition at that point whose mean Kane energy is 1 eV or more lies 2.14 eV higher.", "Direct absorption that is under 1 per μm, but can still matter in a thick piece, begins at the least direct gap of 2.68 eV.", "Some polarisation reaches 1 per μm at 2.68 eV, but from 2.98 to 3.60 eV none does, and only at 4.06 eV do they all. The first polarisation lies at 39° from c and the last at 48° from b, 38° apart. In between, the strongest absorption falls back to 0.00 per μm, at 3.22 eV.", "Up to 10 eV, the mean ε₂, smoothed by 0.1 eV, has 7 peaks, of which the lowest in energy and the most prominent are 1.5 at 4.3 eV, 3.9 at 5.0 eV, 2.9 at 6.3 eV and 2.4 at 8.7 eV.", "The mean index rises by 0.0478 from 656 to 486 nm, for an Abbe number of 17.0, which doesn't count, since the crystal absorbs at or near those wavelengths.", "Sunlight (AM1.5G) offers 5.0 mA/cm² above the band gap of 2.61 eV, of which a film 500 nm thick on a mirror, with no reflection at its front, absorbs 1.3 by direct transitions. With only the radiative loss of a perfect absorber with that gap, a film's efficiency would be 2.8%.", "A weaker band lies below the main absorption, and the onset at 1 per μm may be either's.", "The remaining notes are on the crystal's structure and ground state.", "Its volume ends 8% smaller than in the measured structure from which it began. The calculation leaves out thermal and zero-point expansion.", "In our tests on crystals of molecules, so narrow a gap in r²SCAN+rVV10 was typically 25 to 40% narrower than HSE06's, which may itself be too narrow."]}, "run_times": {"this_property": ["HSE06 single point with band energies (78 atoms, 12 k-points, bands at 8 k-points): 1.7 min on 32 vCPUs (Intel Xeon).", "r²SCAN+rVV10 single point with independent-particle optics (78 atoms, 32 k-points, 306 bands, k·p interpolation between the k-points): 79 s on 16 vCPUs (Intel Xeon).", "r²SCAN+rVV10 single point with independent-particle optics (78 atoms, 32 k-points, 1 k-point for the optics, 100 empty bands): 62 s on 16 vCPUs (Intel Xeon).", "Together these used 93 vCPU-minutes."]}}